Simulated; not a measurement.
{"formula": "SrMoO4", "space_group": "I4_1/a", "property": "an insulator's quasiparticle gap, as photoemission measures it", "method": {"name": "G₀W₀, starting from the crystal as relaxed in r²SCAN", "program": "dft", "settings": {"start": "r²SCAN"}, "as_run": ["G₀W₀ from r²SCAN, by the DFT code, on the structure that r²SCAN relaxed in the DFT code, with the screening's full dependence on frequency and without spin–orbit coupling or phonons."], "by_quantity": ["band gap, least direct gap: G₀W₀ from r²SCAN"], "in_general": "One step of many-body perturbation theory corrects a starting functional's band edges for screened exchange and correlation. Excitons, phonons and spin–orbit coupling, which usually lower absorption edges, are left out. Started from r²SCAN it averaged 0.1 eV above 24 simple solids' measured gaps, and started from HSE06 0.3, scattering by 0.2. From r²SCAN, shallow filled d levels left gaps too narrow, by 1.4 eV in CuCl and 0.5 in ZnO, probably partly because our basis is incomplete. The DFT code calculates the quasiparticle levels. Our own scripts extrapolate them in plane waves and k-points, interpolate the corrections onto the crystal's denser bands, and for heavy atoms may estimate spin–orbit coupling from its effect in r²SCAN."}, "notes": ["G₀W₀ from r²SCAN, by the DFT code, on the structure that r²SCAN relaxed in the DFT code, with the screening's full dependence on frequency and without spin–orbit coupling or phonons."], "caution": "Some of these results are doubtful; see the notes after them.", "values": {"band_gap_by_G₀W₀_from_r²SCAN_in_eV": 6.23, "least_direct_gap_by_G₀W₀_from_r²SCAN_in_eV": 6.23, "excess_of_the_least_direct_gap_over_the_band_gap_by_G₀W₀_from_r²SCAN_in_eV": 0}, "structure": {"origin_choice": 2, "cell": {"a": 5.411, "c": 11.987}, "sites": [["Sr", "4a", 0, 0.25, 0.125], ["Mo", "4b", 0, 0.25, 0.625], ["O", "16f", 0.138, 0.0137, 0.7065]], "relaxed_in": "r²SCAN", "starting_structure": "a measured one from the Crystallography Open Database"}, "notes_on_the_results": {"notes": ["Band gap by G₀W₀: 6.23 eV, direct, at Γ. Other k-points, in another valley or along a flat band, lie so near an edge in energy that whether the gap is direct is too close to tell. Taken at face value, the valence band is 0.03 eV lower at a point near k = (0, 0, 0.5) than at Γ, and the conduction band is 0.04 eV higher at a point near k = (0, 0, 0.5) than at Γ. Here k is in the reciprocal axes of the conventional cell.", "In r²SCAN, G₀W₀'s two edge states lie 4.16 eV apart. With bare exact exchange in place of r²SCAN's exchange and correlation they would lie 14.5 eV apart, so screening takes back 8.3 eV. The quasiparticles' weights Z are 0.76 at the top and 0.80 at the bottom.", "Convergence: 32 k-points, with the screening and the empty bands cut off at 100 eV, give an unconverged 6.12 eV. Extrapolating the mesh, from 16 and 32 points, changes that by 0.00 eV. Extrapolating the basis, by runs with harder PAW files and cutoffs of up to 260 eV on a coarser mesh, and by a remainder that is fitted to higher cutoffs in small cells, changes it by +0.11 eV. The numerical error is about ±0.06 eV, mostly from the basis.", "Spin–orbit coupling changes r²SCAN's gap by under 0.02 eV."], "on_the_method": {"caveats": ["The numerical error is about ±0.06 eV, mostly from the basis."], "uncertainty_of_the_calculation": {"band gap": "0.06 eV"}}}, "run_times": {"this_calculation": ["G₀W₀@r²SCAN quasiparticle energies with their ground state, 5 runs (12 atoms): from 23 s (4 k-points, 446 bands, 100 eV screening cutoff) to 6.2 min (32 k-points, 446 bands, 100 eV screening cutoff) on 4 vCPUs (Intel Xeon), summing to 13 min.", "G₀W₀@r²SCAN quasiparticle energies with their ground state (12 atoms, 4 k-points, 1,718 bands, 260 eV screening cutoff): 3.5 min on 16 vCPUs (AMD EPYC).", "r²SCAN single point with band energies (12 atoms, 75 k-points, bands at 5 k-points): 3 s on 4 vCPUs (Intel Xeon).", "r²SCAN+SOC single point with band energies (12 atoms, 75 k-points, with a search for the band edges over many further k-points): 2.0 min on 4 vCPUs (Intel Xeon 6975P-C).", "Together these used 1.9 vCPU-hours."]}}